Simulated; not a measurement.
{"formula": "Na3Li2Co3N3", "space_group": "P-62m", "property": "magnetic ground state among collinear orders", "method": {"name": "r²SCAN", "program": "dft", "known_error": "On insulators without a U in our tests, it told rightly whether a magnet has a net moment or is an antiferromagnet in 124 of 135, missed measured ordered moments by 0.4 μB on average, and gave an order to 9 of 22 that really have none. Its competing phases and elements may have used any of our builds. Put on one zero, their energies agreed within 0.13 meV per atom in nine of ten, but about one magnetic run in fifty ended in another state."}, "notes": ["The moments are spins alone, and a site's is that within a sphere whose radius is about 0.4 of its atom's shortest bond."], "caution": "Some of these results are doubtful; see the notes after them.", "values": {"magnetic_order": "antiferromagnetic", "kind_of_order_is_decided_in_this_method": true, "net_moment_μB_per_formula_unit": 0.0, "site_moments_μB": {"Co": [1.64, -1.64, 1.58, -1.58]}, "list_of_orders": [{"order": "the ground state's order (spins opposed in all of the Co–Co pairs at 3.50 Å, 2/3 at 3.83 Å and 2/3 at 4.91 Å)", "energy_meV_per_magnetic_atom": -363}, {"order": "spins opposed in all of the Co–Co pairs at 3.50 Å, 2/3 at 3.83 Å and none at 4.91 Å", "energy_meV_per_magnetic_atom": -348}, {"order": "spins opposed in all of the Co–Co pairs at 3.50 Å, none at 3.83 Å and none at 4.91 Å", "energy_meV_per_magnetic_atom": -310}, {"order": "parallel spins", "energy_meV_per_magnetic_atom": 0}]}, "structure": {"cell": {"a": 7.195, "c": 3.499}, "sites": [["Na", "3f", 0.2588, 0, 0], ["Li", "2c", "1/3", "2/3", 0], ["Co", "3g", 0.606, 0, 0.5], ["N", "3f", 0.6042, 0, 0]], "relaxed_in": "r²SCAN", "starting_structure": "a calculated one, made by putting other elements into a structure from the Materials Project or the Crystallography Open Database and relaxing it with the learned potential PET-OMat"}, "ground_state": {"method": "r²SCAN", "program": "dft", "energy_above_hull_meV_per_atom": 0}, "notes_on_the_results": {"notes": ["By their coarse meshes of k-points, the list's energies can be several meV off.", "Spins are opposed in all of the Co–Co pairs at 3.50 Å and in 2/3 at 3.83 Å. The pairs that N bridges at over 140° are Co–N–Co at 3.50 Å (179°), all opposed.", "This is the lowest state found from 15 collinear starts. The list's distances and energies, per Co, are from rougher runs with fewer k-points, on one structure close to the final one. With the two compared states relaxed and with the full k-points, this state lies 351 meV per Co below parallel spins. The list leaves out further states, from +17.7 up.", "In its magnetic order, a distortion strains the crystal by up to 0.7% and shifts atoms by up to 0.03 Å, which is averaged out in the structure that is given.", "Calculated moments can open a gap as narrow as this crystal's in one that is really a metal, as r²SCAN's do in TaSe₂, though a real gap may also be wider."]}}